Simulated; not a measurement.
{"formula": "Bi4V2O11", "space_group": "Cm", "property": "point defect", "of": {"defect": "interstitial V"}, "method": {"name": "r²SCAN supercell at one k-point, searched from several starting structures in PBEsol, corrected for its size, and set against HSE06's band edges", "program": "VASP 6.6.1, with our DFT code for the band edges and the permittivity, and pydefect 0.10.1 for the correction", "known_error": "This sort of defect wasn't checked systematically, but donors' levels deeper than 0.1 eV were 0.4 eV from measured ones on average, and anion vacancies' 0.6 eV; formation energies were 0.5 eV off for Schottky and Frenkel pairs, nearly all in halides, and a like calculation of neutral oxygen vacancies was 0.8 eV off."}, "notes": ["Charges from +3 to +1 were calculated, in a supercell of 68 atoms whose images lie 9.9 Å apart. There, at one mean-value k-point, away from Γ, VASP relaxed four defect structures with PBEsol, and then, with r²SCAN, the best at each charge that the defect held. A relaxation stops, often at its first step in the second functional, once it is predicted to gain under 4 meV more in the first or 8 meV in the second, and that gain is counted. One that runs out of steps may have up to 50 meV left. The size correction (after Kumagai and Oba) uses a static permittivity of 29 to 44 by axis.", "The band edges are HSE06's, by our DFT code, 3.7 eV apart. Aligned by the mean electrostatic potential, HSE06's valence-band top lies 0.49 eV below r²SCAN's, and its conduction-band bottom 0.40 eV above r²SCAN's, whose gap is 2.80 eV with the supercell's settings. These values leave out spin–orbit coupling, which narrows the ground state's gap by 0.18 eV. Unless it is said below, a deep level stays put while those edges move, so its depth changes by that edge's shift.", "Only its likeliest places were calculated, so a lower one may have been missed.", "The remaining notes are on the crystal's structure and ground state.", "With spin–orbit coupling a gap in r²SCAN is usually too narrow, so it needn't be nearer the real one than the gap without."], "caution": "Some of these results are doubtful; see the notes after them.", "values": {"stable_charges": null, "transition_levels": null, "formation_energy_with_fermi_level_at_valence_band_top_eV": null, "formation_energy_with_fermi_level_in_mid_gap_eV": null}, "structure": {"cell": {"a": 5.68, "b": 15.153, "c": 5.63, "beta": 92.21}, "sites": [["Bi", "4b", 0, 0.1612, 0], ["Bi", "4b", 0.0706, 0.3238, 0.4774], ["V", "2a", 0.0725, 0, 0.5125], ["V", "2a", 0.502, 0, 0.9422], ["O", "2a", 0.2795, 0, 0.119], ["O", "2a", 0.3731, 0, 0.6435], ["O", "2a", 0.9185, 0, 0.7546], ["O", "4b", 0.132, 0.3988, -0.0022], ["O", "4b", 0.3007, 0.2471, 0.2246], ["O", "4b", 0.3202, 0.2501, 0.7071], ["O", "4b", 0.4914, 0.4023, 0.3817]], "relaxed_in": "r²SCAN", "starting_structure": "a calculated one from the Alexandria database"}, "ground_state": {"method": "r²SCAN", "program": "our DFT code", "energy_above_hull_meV_per_atom": 17, "magnetic_order": "none"}, "notes_on_the_results": {"notes": ["The perfect crystal gains by a distortion that a defect or a carrier set off in another calculation, so it is probably unstable at 0 K, and these numbers are for the undistorted form.", "The defect's levels aren't settled, since at a charge of +3 and +1 the whole cell rearranged. Started from the same rearrangement, the perfect supercell gains nothing that matters in PBEsol, so the rearrangement is the defect's own, and reaches too far for this cell.", "These further numbers aren't settled. States at a charge of +3 and +1 aren't counted, since the whole cell rearranged. If they are counted, then by r²SCAN's own states, at +3 and +1, (+3/+1) lies 1.53 eV below the conduction-band bottom. The formation energy in mid-gap is then 3.08 eV, under the conditions of growth that favour the defect most.", "The remaining notes are on the crystal's structure and ground state.", "The crystal's relaxation moved far from the starting structure.", "Such an estimate is often off by about 10 meV per atom. The estimate rests on a structure that a learned potential relaxed, and DFT didn't.", "Another structure of this formula, one from the Materials Project in space group P2_1/c, lies 11 meV per atom below the crystal.", "Without spin–orbit coupling, a wide gap in r²SCAN of an oxide of Bi is typically within about 10% of the measured edge of absorption."]}, "run_times": {"this_property": ["Our DFT code, r²SCAN single point (17 atoms, 36 k-points): 12 s on 4 vCPUs (AMD EPYC).", "Our DFT code, HSE06 single point with band energies (17 atoms, 36 k-points, bands at 4 k-points): 94 s on 16 vCPUs (AMD EPYC).", "Our DFT code, r²SCAN single point with band energies (17 atoms, 90 k-points, bands at 4 k-points): 34 s on 4 vCPUs (AMD EPYC).", "Our DFT code, r²SCAN DFPT Γ-point phonons, permittivity and Born charges with their ground state (17 atoms, 75 k-points, further k-points of its own for the field's response): 86 s on 16 vCPUs (AMD EPYC).", "pydefect, finite-size charge corrections, 7 runs: 2 to 3 s each on 4 vCPUs (AMD EPYC), summing to 19 s.", "Its runs, timed or not, include those on the perfect crystal, and any on an element, but not those behind its hull of competing phases."]}}